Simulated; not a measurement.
{"material": "amorphous Sb₃₂Ga₂₈Te₄₀", "family": "selector and phase-change alloys", "design": {"base": "Sb", "second": "Te", "second_percent": 40, "third": "Ga", "third_percent": 28, "fourth": null, "fourth_percent": 0}, "nominal_atomic_percent": {"Ga": 28.0, "Sb": 32.0, "Te": 40.0}, "method": "One cell of this glass, which learned potentials quenched from the melt and DFT then relaxed. One cell's values scatter about the glass's. The melts were cooled under a load, which was chosen to bring six trial glasses near their measured densities. So fast a quench leaves more disorder than a real glass has, and the composition may really crystallise or unmix. VASP then calculated the cells in r²SCAN+rVV10 at one k-point, without spin. A cell counts as relaxed if no force is over 0.15 eV/Å. A learned potential proposes how the ions follow a strain or a field, and directions in which it slides are pinned. That can leave one cell's modulus a fifth too high. The moduli are Voigt's averages, an upper bound. Neighbours are counted within 0.4 Å of the sum of their covalent radii but not across four-membered rings, and their means are over the atoms. The mean bond length averages each kind of bond's median. The formation energy is from the elements' crystals and molecules, whose runs had their own cutoff and k-meshes, with no correction. The electrons' responses are plain r²SCAN's. The spectrum is of independent electrons on a finer mesh, with the empty bands raised by HSE06's shift. Tauc's line is fitted where α is 100,000 to 400,000 per cm. The index is at 1550 nm, from that spectrum alone. The index leaves out the defects' absorption, below the Tauc gap or under 0.25 eV in r²SCAN. A nearly gapless cell's index can be a fifth from the others'.", "check_against_measurements": {"summary": "Against measurements on chalcogenide films and glasses, this method's mean error, and its root-mean-square error in a change, were: density 3% low and 4% (32 cases, and 1 with no value); Young's modulus 14% low and 20% (32 cases); index 7% high and 11% (18 cases); dielectric constant κ 4% high and 24% (8 cases, and 2 with no value); Tauc gap 22% low and 29% (27 cases). Over amorphous materials of all sorts, they were 1% high and 2% for 50 bond lengths, and 1% high and 13% for 53 coordination numbers. Between like materials the Tauc gap did no better than predicting no change. There were too few cases to judge dielectric constant κ. No formation energy or thermal conductivity was compared.", "properties": {"density": {"bar": "met", "least_change_taken_as_resolved": "10%"}, "Young's modulus": {"bar": "missed, with an error in a change of 20%, against a bar of 13% and 44% for predicting no change", "least_change_taken_as_resolved": "22%"}, "refractive index": {"bar": "missed, with an error in a change of 11%, against a bar of 3.5% and 22% for predicting no change", "least_change_taken_as_resolved": "13%"}, "mean bond length": {"bar": "missed, with an error in a change of 2.7% among films, against a bar of 2% and 22% for predicting no change", "least_change_taken_as_resolved": "4%"}, "mean coordination number": {"bar": "missed, with an error in a change of 13% (15% among films), against a bar of 10% and 69% for predicting no change", "least_change_taken_as_resolved": "17%"}}, "failed": {"Tauc gap, between like materials": "an error in a change of 29%, against a bar of 9% and 24% for predicting no change"}}, "atoms_in_the_cell": {"Ga": 28, "Sb": 32, "Te": 40}, "density_g_per_cm3": 5.677, "youngs_modulus_gpa": 34.173, "mean_coordination": 3.18, "mean_bond_length_angstrom": 2.742, "formation_energy_ev_per_atom": -0.14, "refractive_index": 4.348, "tauc_gap_ev": 0.646, "bulk_modulus_gpa": 22.49, "shear_modulus_gpa": 13.705, "hse06_gap_between_levels_at_gamma_ev": 0.696, "failures": ["It gave no response to a field. Its ε∞ was very uneven or far too large, as a level in the gap can make it, and is left out."], "structure_from_the_learned_potential": {"cubic_cell_side_angstrom": 14.648, "positions_angstrom": {"Ga": [[1.912, 6.489, 2.365], [14.564, 10.104, 11.804], [5.229, 6.685, 0.366], [9.51, 1.458, 0.512], [13.995, 2.711, 6.654], [9.325, 2.97, 6.825], [1.021, 9.437, 4.51], [5.771, 9.393, 8.579], [2.506, 1.577, 1.395], [11.587, 12.421, 13.969], [8.43, 10.052, 0.998], [5.915, 12.287, 10.999], [6.685, 13.033, 2.308], [1.593, 11.784, 3.967], [8.375, 6.23, 7.473], [11.224, 8.697, 7.278], [9.321, 14.415, 11.702], [5.628, 0.42, 13.686], [5.808, 14.528, 9.941], [11.428, 8.308, 13.526], [4.945, 12.845, 6.314], [8.769, 12.175, 8.396], [12.36, 12.294, 5.926], [13.824, 7.908, 4.989], [0.081, 9.135, 0.32], [14.126, 6.383, 12.027], [9.085, 5.465, 0.375], [0.053, 0.126, 4.309]], "Sb": [[6.13, 7.033, 2.883], [3.208, 8.59, 5.889], [12.796, 4.716, 7.914], [7.009, 6.155, 11.702], [3.325, 14.036, 0.01], [4.009, 5.356, 8.611], [5.604, 1.548, 5.165], [0.013, 0.684, 8.277], [12.663, 2.707, 11.811], [5.352, 9.741, 3.499], [12.858, 4.795, 13.814], [8.444, 1.525, 4.787], [7.985, 10.093, 4.703], [2.842, 5.452, 0.126], [2.248, 3.135, 9.132], [2.086, 7.492, 8.359], [14.544, 4.404, 10.178], [10.862, 2.929, 8.977], [5.619, 4.268, 5.997], [13.776, 0.727, 13.667], [1.377, 3.956, 5.457], [11.86, 0.27, 8.615], [1.766, 0.184, 12.4], [3.805, 11.066, 12.079], [4.177, 5.96, 11.397], [5.739, 2.036, 11.56], [2.986, 2.738, 11.893], [11.219, 8.378, 4.64], [3.959, 8.633, 10.342], [2.574, 12.913, 10.291], [7.635, 4.199, 3.826], [10.997, 14.546, 5.912]], "Te": [[3.825, 11.041, 7.739], [4.49, 0.45, 7.606], [9.497, 2.181, 12.651], [2.087, 9.176, 2.004], [0.226, 13.253, 2.272], [12.624, 1.722, 4.522], [4.249, 3.521, 1.621], [11.653, 13.285, 11.538], [7.649, 10.477, 10.033], [4.182, 13.029, 3.798], [8.433, 0.04, 9.184], [11.305, 14.278, 1.178], [0.258, 11.504, 9.693], [5.856, 10.865, 0.892], [6.345, 8.413, 13.269], [12.608, 8.478, 11.161], [11.262, 11.261, 8.134], [0.158, 2.622, 0.839], [10.341, 3.646, 1.775], [6.764, 4.608, 14.089], [7.433, 13.106, 13.058], [14.207, 11.536, 13.989], [2.242, 1.537, 4.228], [1.414, 8.057, 12.869], [0.278, 13.127, 6.412], [13.818, 8.332, 7.615], [9.75, 5.324, 5.366], [9.956, 7.333, 9.11], [14.393, 5.493, 3.669], [7.574, 12.566, 6.066], [6.948, 0.926, 1.376], [6.445, 7.806, 6.634], [9.84, 10.406, 13.471], [8.973, 7.642, 1.953], [12.442, 10.798, 3.83], [10.397, 5.973, 12.788], [3.67, 6.189, 4.285], [9.122, 11.966, 2.796], [7.287, 3.944, 8.317], [12.683, 7.833, 1.106]]}}, "structure_relaxed_by_dft": {"cubic_cell_side_angstrom": 14.742, "positions_angstrom": {"Ga": [[1.896, 6.65, 2.463], [14.592, 10.165, 11.872], [5.275, 6.808, 0.382], [9.531, 1.423, 0.458], [14.162, 2.721, 6.695], [9.428, 3.15, 6.776], [0.704, 9.629, 4.579], [5.866, 9.539, 8.659], [2.545, 1.66, 1.408], [11.59, 12.481, 13.96], [8.636, 10.074, 1.012], [6.0, 12.334, 11.062], [7.006, 13.114, 2.702], [1.653, 11.916, 4.033], [8.193, 6.342, 7.413], [11.214, 8.691, 7.286], [9.349, 14.488, 11.714], [5.708, 0.433, 13.786], [5.849, 14.589, 9.974], [11.477, 8.313, 13.559], [4.931, 12.9, 6.339], [8.823, 12.312, 8.338], [12.644, 12.361, 6.087], [13.856, 7.721, 5.175], [14.713, 9.196, 0.344], [14.211, 6.473, 12.106], [9.107, 5.4, 0.307], [0.107, 0.095, 4.375]], "Sb": [[6.214, 7.079, 2.906], [2.969, 8.838, 6.005], [12.913, 4.687, 8.001], [6.985, 6.085, 11.773], [3.35, 14.208, 0.035], [3.913, 5.516, 8.605], [5.909, 1.322, 5.108], [14.646, 0.716, 8.391], [12.758, 2.679, 11.906], [5.616, 9.806, 3.562], [12.909, 4.831, 13.872], [8.752, 1.657, 4.668], [8.27, 10.105, 4.788], [2.839, 5.628, 0.202], [2.253, 3.192, 9.225], [2.06, 7.734, 8.617], [14.648, 4.431, 10.312], [10.892, 2.94, 8.995], [5.52, 4.062, 5.808], [13.905, 0.773, 13.849], [1.487, 3.92, 5.508], [11.826, 0.247, 8.528], [1.768, 0.196, 12.503], [3.899, 11.09, 12.194], [4.143, 6.031, 11.426], [5.775, 2.013, 11.612], [3.036, 2.734, 11.987], [11.269, 8.417, 4.62], [4.113, 8.743, 10.471], [2.65, 12.999, 10.391], [7.594, 4.177, 3.726], [11.123, 14.483, 5.781]], "Te": [[3.865, 11.186, 7.935], [4.627, 0.48, 7.594], [9.51, 2.163, 12.687], [1.904, 9.346, 2.09], [0.201, 13.331, 2.317], [12.775, 1.724, 4.588], [4.124, 3.73, 1.837], [11.724, 13.418, 11.551], [7.784, 10.584, 10.058], [4.076, 13.049, 3.865], [8.451, 0.067, 9.207], [11.321, 14.299, 1.127], [0.372, 11.49, 9.755], [6.121, 10.949, 1.015], [6.446, 8.431, 13.288], [12.658, 8.513, 11.185], [11.3, 11.275, 8.142], [0.188, 2.698, 0.871], [10.417, 3.616, 1.707], [6.699, 4.618, 14.234], [7.487, 13.172, 13.135], [14.178, 11.579, 14.061], [2.347, 1.483, 4.265], [1.368, 8.196, 12.984], [0.41, 13.283, 6.577], [13.803, 8.386, 7.763], [9.584, 5.527, 5.288], [9.858, 7.315, 9.079], [14.528, 5.425, 3.734], [7.584, 12.649, 6.009], [7.026, 0.933, 1.38], [6.274, 7.974, 6.652], [9.9, 10.428, 13.494], [8.959, 7.583, 1.872], [12.888, 10.726, 4.017], [10.454, 5.946, 12.826], [3.603, 6.487, 4.413], [9.581, 11.784, 2.843], [7.181, 3.973, 8.12], [12.688, 7.825, 1.078]]}}, "run_times": ["melt and quench on a learned NEP in LAMMPS, and an anneal on PET-MAD-S 1.6, 6 runs (100 atoms): 955 to 1,121 s each on 4 vCPUs (AMD EPYC).", "r²SCAN+rVV10 relaxation in VASP, 6 runs (100 atoms): 695 to 1,525 s each on 16 vCPUs (AMD EPYC).", "r²SCAN response to a field in VASP, 4 runs (100 atoms): 1,858 to 3,526 s each on 16 vCPUs (AMD EPYC, Intel Xeon).", "r²SCAN+rVV10 force constants in VASP, 4 runs (100 atoms): 500 to 783 s each on 16 vCPUs (AMD EPYC, Intel Xeon).", "r²SCAN+rVV10 elastic constants in VASP, 6 runs (100 atoms): 736 to 1,476 s each on 16 vCPUs (AMD EPYC, Intel Xeon).", "HSE06 levels in VASP, 4 runs (100 atoms): 152 to 283 s each on 16 vCPUs (AMD EPYC).", "r²SCAN optical spectrum in VASP, 4 runs (100 atoms): 439 to 689 s each on 16 vCPUs (AMD EPYC, Intel Xeon)."]}